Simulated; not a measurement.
{"material": "amorphous Y₇₀Zr₁₆Hf₁₄ oxide", "family": "amorphous high-κ oxides", "design": {"base": "Y", "second": "Hf", "second_percent": 14, "third": "Zr", "third_percent": 16, "fourth": null, "fourth_percent": 0, "nitrogen": 0}, "nominal_atomic_percent": {"Hf": 5.28, "O": 62.26, "Y": 26.42, "Zr": 6.04}, "method": "One cell of this glass, which learned potentials quenched from the melt and DFT then relaxed. One cell's values scatter about the glass's. Springs kept the hot anions from pairing. So fast a quench leaves more disorder than a real glass has, and the composition may really crystallise or unmix. VASP then calculated the cells in r²SCAN+rVV10 at one k-point, without spin. A cell counts as relaxed if no force is over 0.15 eV/Å. A learned potential proposes how the ions follow a strain or a field, and directions in which it slides are pinned. That can leave one cell's modulus a fifth too high. The moduli are Voigt's averages, an upper bound. Neighbours are counted within 1.32 times the cation's usual distance to its three nearest anions, and their means are over the cations. The mean bond length averages each kind of bond's median. The formation energy is from the elements' crystals and molecules, whose runs had their own cutoff and k-meshes, with no correction. The electrons' responses are plain r²SCAN's. The spectrum is of independent electrons on a finer mesh, with the empty bands raised by HSE06's shift. Tauc's line is fitted where α is 30,000 to 200,000 per cm, and no gap is given where it ends well below the cells' lowest transitions. The index is at 633 nm, from ε∞ in a finite field, with that spectrum's dispersion.", "check_against_measurements": {"summary": "Against measurements on dense films and bulk glasses of oxides and oxynitrides, this method's mean error, and its root-mean-square error in a change, were: density 1% low and 5% (45 cases); Young's modulus 18% low and 21% (29 cases); index 1% high and 3% (34 cases); dielectric constant κ 3% low and 37% (76 cases); Tauc gap 13% low and 23% (31 cases, and 1 with no value). Over amorphous materials of all sorts, they were 1% high and 2% for 50 bond lengths, and 1% high and 13% for 53 coordination numbers. No formation energy or thermal conductivity was compared.", "properties": {"density": {"bar": "met", "least_change_taken_as_resolved": "12%"}, "Young's modulus": {"bar": "missed, with an error in a change of 21% (23% among films), against a bar of 11% and 64% for predicting no change", "least_change_taken_as_resolved": "26%"}, "refractive index": {"bar": "missed, with an error in a change of 4.1% among films, against a bar of 3.5% and 19% for predicting no change", "least_change_taken_as_resolved": "7%"}, "dielectric constant κ": {"bar": "missed, with an error in a change of 37% (45% among films), against a bar of 15% and 90% for predicting no change", "least_change_taken_as_resolved": "57%"}, "Tauc gap": {"bar": "missed, with an error in a change of 23%, against a bar of 9% and 39% for predicting no change", "least_change_taken_as_resolved": "26%"}, "mean bond length": {"bar": "missed, with an error in a change of 2.7% among films, against a bar of 2% and 22% for predicting no change", "least_change_taken_as_resolved": "4%"}, "mean coordination number": {"bar": "missed, with an error in a change of 13% (15% among films), against a bar of 10% and 69% for predicting no change", "least_change_taken_as_resolved": "17%"}}}, "atoms_in_the_cell": {"Hf": 5, "O": 61, "Y": 26, "Zr": 6}, "density_g_per_cm3": 5.926, "youngs_modulus_gpa": 118.189, "mean_coordination": 6.405, "mean_bond_length_angstrom": 2.243, "formation_energy_ev_per_atom": -3.774, "static_dielectric_constant": 23.36, "refractive_index": 2.058, "tauc_gap_ev": 5.167, "bulk_modulus_gpa": 100.69, "shear_modulus_gpa": 45.305, "electronic_dielectric_constant": 4.108, "hse06_gap_between_levels_at_gamma_ev": 5.048, "failures": [], "structure_from_the_learned_potential": {"cubic_cell_side_angstrom": 11.018, "positions_angstrom": {"Hf": [[1.259, 2.465, 4.623], [3.177, 7.941, 4.986], [6.651, 2.014, 0.263], [5.903, 7.687, 6.906], [10.118, 0.698, 6.432]], "O": [[5.004, 0.968, 1.015], [0.387, 3.349, 2.966], [2.316, 9.572, 8.948], [0.042, 5.984, 1.633], [5.166, 9.974, 10.535], [9.489, 5.294, 9.077], [6.04, 5.652, 10.802], [2.044, 9.479, 5.442], [10.31, 7.491, 7.014], [5.116, 0.061, 7.699], [8.003, 3.596, 0.291], [7.857, 6.892, 1.413], [4.881, 1.339, 5.433], [2.995, 2.589, 10.637], [7.675, 8.581, 10.026], [1.231, 1.026, 6.112], [4.535, 6.524, 5.755], [1.012, 8.621, 1.988], [9.757, 9.667, 1.662], [5.592, 3.09, 9.727], [0.109, 3.203, 0.217], [3.803, 8.541, 3.119], [1.618, 0.987, 3.198], [2.724, 4.854, 1.052], [7.109, 6.289, 7.862], [2.325, 6.372, 4.005], [10.277, 7.66, 10.549], [7.086, 7.078, 5.232], [2.459, 7.387, 7.28], [8.621, 1.101, 0.576], [1.768, 7.258, 10.558], [1.171, 4.328, 5.66], [7.198, 1.896, 2.49], [8.178, 0.951, 5.876], [9.911, 7.343, 3.656], [0.539, 0.537, 10.309], [10.323, 2.492, 5.415], [4.874, 9.06, 5.64], [9.06, 4.832, 5.427], [5.309, 3.5, 1.349], [5.45, 10.765, 3.307], [7.711, 9.541, 4.12], [10.256, 2.097, 8.112], [7.356, 9.103, 7.036], [5.229, 8.061, 8.754], [2.728, 10.452, 0.711], [10.08, 10.325, 8.038], [3.639, 5.608, 9.2], [4.176, 7.791, 0.379], [8.949, 4.146, 2.776], [3.106, 3.076, 3.616], [4.474, 4.056, 6.461], [9.678, 1.162, 3.041], [3.081, 1.63, 8.106], [10.427, 10.015, 5.342], [7.234, 1.06, 9.506], [6.4, 9.042, 1.615], [1.078, 4.428, 8.541], [7.311, 3.462, 7.417], [5.291, 6.135, 2.808], [6.286, 3.827, 4.165]], "Y": [[0.907, 9.451, 10.946], [0.323, 10.308, 3.296], [9.502, 0.721, 9.63], [6.039, 8.05, 3.548], [3.623, 0.395, 9.947], [6.409, 10.709, 5.506], [2.733, 5.159, 7.206], [7.964, 10.764, 2.314], [6.921, 4.985, 5.954], [0.793, 8.999, 7.194], [2.003, 2.746, 1.59], [6.942, 4.876, 1.986], [1.277, 2.344, 9.195], [4.16, 4.888, 4.203], [5.103, 1.931, 3.21], [9.009, 7.443, 8.739], [8.382, 2.655, 4.396], [0.307, 5.513, 10.486], [8.985, 8.253, 5.364], [5.344, 2.373, 7.536], [7.396, 4.545, 9.32], [10.753, 5.305, 3.816], [6.564, 10.12, 8.93], [3.289, 0.161, 6.398], [10.295, 4.15, 7.126], [2.521, 7.011, 1.778]], "Zr": [[4.235, 4.366, 10.784], [6.246, 7.694, 0.074], [9.782, 7.617, 1.614], [9.638, 2.677, 1.56], [3.286, 7.697, 9.334], [4.507, 10.001, 1.555]]}}, "structure_relaxed_by_dft": {"cubic_cell_side_angstrom": 10.982, "positions_angstrom": {"Hf": [[1.222, 2.432, 4.604], [3.148, 7.903, 4.978], [6.621, 2.01, 0.275], [5.858, 7.658, 6.892], [10.035, 0.708, 6.444]], "O": [[4.967, 0.974, 1.025], [0.385, 3.319, 2.941], [2.315, 9.556, 8.873], [0.036, 5.952, 1.631], [5.168, 9.982, 10.477], [9.461, 5.275, 9.073], [6.034, 5.643, 10.775], [1.961, 9.439, 5.327], [10.303, 7.44, 7.003], [5.103, 0.053, 7.68], [7.971, 3.588, 0.314], [7.803, 6.91, 1.515], [4.864, 1.323, 5.413], [2.986, 2.58, 10.568], [7.669, 8.565, 10.004], [1.184, 0.977, 6.111], [4.503, 6.479, 5.745], [1.025, 8.552, 1.994], [9.791, 9.658, 1.604], [5.572, 3.082, 9.687], [0.089, 3.162, 0.194], [3.8, 8.503, 3.115], [1.613, 0.94, 3.2], [2.682, 4.813, 1.026], [7.089, 6.268, 7.837], [2.29, 6.334, 3.992], [10.25, 7.624, 10.525], [7.014, 7.051, 5.207], [2.466, 7.392, 7.214], [8.577, 1.096, 0.592], [1.772, 7.257, 10.532], [1.207, 4.282, 5.63], [7.17, 1.882, 2.502], [8.104, 0.954, 5.864], [9.968, 7.38, 3.663], [0.605, 0.548, 10.226], [10.264, 2.493, 5.414], [4.786, 9.047, 5.684], [9.04, 4.891, 5.4], [5.287, 3.482, 1.341], [5.427, 10.693, 3.317], [7.702, 9.471, 4.093], [10.214, 2.114, 8.087], [7.328, 9.054, 6.998], [5.236, 8.026, 8.76], [2.709, 10.435, 0.706], [9.986, 10.286, 8.063], [3.629, 5.608, 9.167], [4.158, 7.82, 0.376], [8.922, 4.156, 2.785], [3.079, 3.031, 3.596], [4.527, 4.039, 6.449], [9.651, 1.17, 3.061], [3.096, 1.652, 8.022], [10.338, 9.966, 5.395], [7.221, 1.1, 9.458], [6.394, 9.05, 1.578], [1.075, 4.445, 8.495], [7.369, 3.453, 7.375], [5.192, 6.107, 2.755], [6.251, 3.839, 4.121]], "Y": [[0.883, 9.433, 10.944], [0.379, 10.177, 3.384], [9.503, 0.767, 9.639], [6.035, 8.0, 3.474], [3.598, 0.391, 9.887], [6.382, 10.642, 5.463], [2.759, 5.143, 7.172], [7.985, 10.723, 2.308], [6.87, 4.97, 5.938], [0.761, 9.008, 7.153], [1.988, 2.658, 1.562], [6.914, 4.871, 1.986], [1.297, 2.354, 9.102], [4.111, 4.849, 4.174], [5.072, 1.903, 3.202], [8.991, 7.426, 8.721], [8.335, 2.661, 4.389], [0.33, 5.483, 10.462], [8.938, 8.169, 5.364], [5.383, 2.33, 7.506], [7.385, 4.523, 9.294], [10.771, 5.311, 3.806], [6.593, 10.111, 8.892], [3.282, 0.134, 6.364], [10.23, 4.177, 7.109], [2.546, 6.973, 1.773]], "Zr": [[4.218, 4.348, 10.748], [6.209, 7.689, 0.052], [9.763, 7.599, 1.619], [9.611, 2.688, 1.578], [3.268, 7.693, 9.29], [4.487, 9.973, 1.548]]}}, "run_times": ["melt and quench on the learned potential PET-MAD-S 1.6 (with VASP's single points, to correct its pressure), 6 runs (98 to 101 atoms): 7,361 to 13,217 s each on 4 vCPUs (AMD EPYC).", "r²SCAN+rVV10 relaxation in VASP, 6 runs (98 to 101 atoms): 458 to 874 s each on 16 vCPUs (AMD EPYC).", "r²SCAN response to a field in VASP, 4 runs (98 to 101 atoms): 2,199 to 2,525 s each on 16 vCPUs (AMD EPYC).", "r²SCAN+rVV10 force constants in VASP, 4 runs (98 to 101 atoms): 825 to 919 s each on 16 vCPUs (AMD EPYC).", "r²SCAN+rVV10 elastic constants in VASP, 6 runs (98 to 101 atoms): 1,203 to 2,066 s each on 16 vCPUs (AMD EPYC).", "HSE06 levels in VASP, 4 runs (98 to 101 atoms): 204 to 526 s each on 16 vCPUs (AMD EPYC, Intel Xeon).", "r²SCAN optical spectrum in VASP, 4 runs (98 to 101 atoms): 588 to 1,241 s each on 16 vCPUs (AMD EPYC, Intel Xeon)."]}